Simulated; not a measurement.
{"formula": "Cs2S5", "space_group": "P2_12_12_1", "property": "band gap", "method": {"name": "HSE06, without phonons or spin–orbit coupling, but for the values that name the coupling", "program": "dft", "known_error": "In our tests on 150 semiconductors to which it gave 1 to 4 eV, HSE06 missed the measured gap by 0.3 eV on average, and was up to about 1 eV too narrow in ionic ones."}, "caution": "The crystal's structure or ground state is in some doubt; see the notes after the results.", "structure": {"cell": {"a": 6.741, "b": 7.165, "c": 18.106}, "sites": [["Cs", "4a", 0.075, 0.2375, 0.1611], ["Cs", "4a", 0.1058, 0.0762, 0.5184], ["S", "4a", 0.0473, 0.7315, 0.1556], ["S", "4a", 0.0664, 0.8968, 0.8094], ["S", "4a", 0.0705, 0.1236, 0.8817], ["S", "4a", 0.0893, 0.5738, 0.5243], ["S", "4a", 0.2564, 0.6892, 0.8493]], "relaxed_in": "r²SCAN+rVV10", "starting_structure": "a measured one from the Crystallography Open Database"}, "values": {"band_gap_eV": 2.71, "gap_type": "direct", "valence_top_at": "Γ", "conduction_bottom_at": "Γ", "least_direct_gap_eV": 2.71, "band_gap_with_spin_orbit_eV": 2.7}, "ground_state": {"method": "r²SCAN+rVV10", "program": "dft", "energy_above_hull_meV_per_atom": 0, "band_gap_eV": 1.92, "magnetic_order": "none"}, "notes_on_the_results": {"notes": ["The gap with spin–orbit coupling is HSE06's, less the 0.01 eV that the coupling takes from the gap in r²SCAN on this structure.", "The remaining notes are on the crystal's structure and ground state.", "Learned potentials relaxed some other structures of this formula and put them higher, and DFT didn't calculate them, so one may still be lower."]}, "run_times": {"this_property": ["HSE06 single point with band energies (28 atoms, 12 k-points, bands at 8 k-points): 4.2 min on 32 vCPUs (AMD EPYC).", "r²SCAN single point (28 atoms, 12 k-points): 25 s on 4 vCPUs (AMD EPYC).", "r²SCAN single point (28 atoms, 50 k-points): 28 s on 16 vCPUs (AMD EPYC).", "r²SCAN single point with band energies, 2 runs (28 atoms, 12 k-points): 14 s (bands at 6 k-points) and 28 s (bands at 33 k-points) on 16 vCPUs (AMD EPYC).", "r²SCAN single point with band energies (28 atoms, 12 k-points, bands at 4 k-points): 29 s on 4 vCPUs (AMD EPYC).", "r²SCAN+SOC single point with band energies (28 atoms, 12 k-points, with a search for the band edges over many further k-points): 4.1 min on 16 vCPUs (AMD EPYC).", "Together these used 3.7 vCPU-hours.", "Of these, the runs added for a study of the band edges with spin–orbit coupling (methods run: r²SCAN, r²SCAN+SOC) used 88 vCPU-minutes.", "A calculation may also rest on runs that weren't added for it."]}}